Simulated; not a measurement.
{"formula": "Y3Mg2Ag", "space_group": "P4/mmm", "property": "plasma frequency and Fermi velocity", "method": {"name": "r²SCAN", "program": "The DFT code and BoltzTraP2 26.3.1", "known_error": "In our tests on 28 metals, its plasma frequencies missed the measured ones by 13% in the median and were mostly too high, most of all in the magnets Fe and FeSn, at 1.7 and 2.6 times the measured."}, "notes": ["BoltzTraP2 interpolated the bands from 2052 irreducible k-points. The sums over the Fermi surface are at 300 K, without spin–orbit coupling. The plasma frequency is Drude's, unscreened. All electrons are taken to have one mean free path λ, which isn't calculated. Correlations that make electrons heavier are left out.", "These are the figures of the magnetic order that is given, and can change much with that order."], "caution": "The crystal's structure or ground state is in some doubt; see the notes after the results.", "structure": {"cell": {"a": 3.723, "c": 11.396}, "sites": [["Y", "1a", 0, 0, 0], ["Y", "2g", 0, 0, 0.3464], ["Mg", "2h", 0.5, 0.5, 0.1694], ["Ag", "1d", 0.5, 0.5, 0.5]], "relaxed_in": "r²SCAN", "starting_structure": "a calculated one from the Alexandria database"}, "values": {"plasma_frequency_eV": 3.45, "rms_fermi_velocity_1e5_m_per_s": 3.92, "resistivity_times_mean_free_path_1e-16_ohm_m2": 16.9, "lowest_plasma_frequency_eV": 3.31, "highest_plasma_frequency_eV": 3.52, "resistivity_times_mean_free_path_along_best_axis_1e-16_ohm_m2": 16.3, "resistivity_times_mean_free_path_along_worst_axis_1e-16_ohm_m2": 18.1, "spin_polarisation_of_current_percent": -7}, "ground_state": {"method": "r²SCAN", "program": "dft", "energy_above_hull_meV_per_atom": 6, "magnetic_order": "ferromagnetic", "kind_of_order_is_decided_in_this_method": false}, "notes_on_the_results": {"notes": ["The plasma frequency is 3.52 eV in the ab plane and 3.31 along c, with a root mean square of 3.45.", "The resistivity times λ is 16.3 × 10⁻¹⁶ Ω m² in the ab plane and 18.1 along c, with a harmonic mean of 16.9.", "The mean plasma frequency is 2.35 eV for the majority spin and 2.52 eV for the minority spin, which add in squares. In these sums the two spins have 0.37 and 0.41 states per eV and atom, with root-mean-square velocities of 3.88 and 3.95 × 10⁵ m/s. With one relaxation time, the current's spin polarisation is 7%, in favour of the minority spin.", "The remaining notes are on the crystal's structure and ground state.", "The magnetic order is undecided, since a rougher run with opposed spins, which are slight within the atomic spheres, ended near or below parallel spins and wasn't followed up. DFT often gives a metal weak moments that the real one lacks, so this one's may not be real."]}, "run_times": {"this_property": ["r²SCAN single point with band energies, 10 runs (6 atoms, 588 k-points, spin-polarised): from 11 s (bands at 60 k-points) to 24 s (bands at 1,026 k-points) on 16 vCPUs (AMD EPYC), summing to 2.7 min.", "BoltzTraP2, band interpolation and Boltzmann transport, 5 runs (6 atoms, 12 bands): from 7 s (60 irreducible k-points) to 35 s (2,052 irreducible k-points) on 4 vCPUs (AMD EPYC), summing to 66 s.", "Together these used 47 vCPU-minutes."]}}